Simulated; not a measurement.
{"series": "recombinative desorption, as the site's atoms change (reaction: F* + H* → HF(g); crystal: Ge; face: (001)-2×1; cover of the other sites: none; site: the two atoms of one dimer)", "what_changes": "the site's atoms", "about": "These values are gathered from the members' own records, and the series may have further members that aren't given here. A pair of members is compared in the methods that have both. The methods disagree on it if two put it in opposite orders, each by more than any stated margin, and it's otherwise too close to tell if one is within that margin. Signs are counted likewise. A percentage is null where the mean size is within the margin. Agreement between methods doesn't show that they're right.", "quantities": [{"quantity": "the barrier from the lowest earlier minimum on the surface to the saddle, in eV", "methods_and_checks": ["Plane-wave PAW DFT on slabs in the DFT code, with no zero-point terms. A learned potential proposed the structures, r²SCAN+rVV10 converged them, and any other method is a single point on those. This sort of step missed our check against measurements. Against 6 measured barriers to the desorption of H₂ from Si, Ge and diamond, and of HCl and HBr from Ge, with zero-point terms added and the lowest of our mechanisms for each, r²SCAN+rVV10 was off by 0.33 eV on average (15% of their mean size), and too high in 4. On the same structures the error was 0.34 eV (15%) in HSE06-D3(BJ), 0.43 eV (19%) in rev-vdW-DF2, 0.49 eV (21%) in RPBE. Of 8 differences over 0.3 eV between those cases, r²SCAN+rVV10 had the right sign in 8, and was off by 0.63 eV (39%) on average. Most of the references rest on desorption peaks with an assumed prefactor, and are uncertain by about 15%. The largest misses, on diamond, are each for one mechanism. RPBE has no dispersion term, so can put a state that dispersion binds, as it does a large adsorbed molecule, far too high. The methods' agreement is therefore also counted without it."], "members": [{"member": "at the two atoms of one dimer (Ge–F and Ge–H)", "r²SCAN+rVV10": 1.69, "HSE06-D3(BJ)": 1.73, "rev-vdW-DF2": 1.47, "RPBE": 1.53}, {"member": "at the two atoms of one dimer (Ge–F and Sn–H)", "r²SCAN+rVV10": 1.62, "HSE06-D3(BJ)": 1.7, "rev-vdW-DF2": 1.4, "RPBE": 1.49}], "agreement": {"margin": 0.03, "all methods but RPBE": {"on_each_member's_sign": {"agree": 2, "disagree": 0}, "on_each_pair's_order": {"agree": 0, "disagree": 0, "too_close_to_tell": 1}}, "all methods": {"on_each_member's_sign": {"agree": 2, "disagree": 0}, "on_each_pair's_order": {"agree": 0, "disagree": 0, "too_close_to_tell": 1}}, "HSE06-D3(BJ) against r²SCAN+rVV10": {"on_each_member's_sign": {"agree": 2, "disagree": 0}, "on_each_pair's_order": {"agree": 0, "disagree": 0, "too_close_to_tell": 1}, "mean_difference": 0.06, "mean_absolute_difference_as_percent_of_the_mean_size": 3.6, "mean_absolute_difference_in_changes_between_members_as_percent_of_their_mean_size": 57.1}, "rev-vdW-DF2 against r²SCAN+rVV10": {"on_each_member's_sign": {"agree": 2, "disagree": 0}, "on_each_pair's_order": {"agree": 1, "disagree": 0}, "mean_difference": -0.22, "mean_absolute_difference_as_percent_of_the_mean_size": 13.3, "mean_absolute_difference_in_changes_between_members_as_percent_of_their_mean_size": 0.0}, "RPBE against r²SCAN+rVV10": {"on_each_member's_sign": {"agree": 2, "disagree": 0}, "on_each_pair's_order": {"agree": 1, "disagree": 0}, "mean_difference": -0.145, "mean_absolute_difference_as_percent_of_the_mean_size": 8.8, "mean_absolute_difference_in_changes_between_members_as_percent_of_their_mean_size": 42.9}}}, {"quantity": "the largest rise on the whole way from the reactants to the products, any desorption included, in eV", "methods_and_checks": ["Plane-wave PAW DFT on slabs in the DFT code, with no zero-point terms. A learned potential proposed the structures, r²SCAN+rVV10 converged them, and any other method is a single point on those. This sort of step missed our check against measurements. Against 6 measured barriers to the desorption of H₂ from Si, Ge and diamond, and of HCl and HBr from Ge, with zero-point terms added and the lowest of our mechanisms for each, r²SCAN+rVV10 was off by 0.33 eV on average (15% of their mean size), and too high in 4. On the same structures the error was 0.34 eV (15%) in HSE06-D3(BJ), 0.43 eV (19%) in rev-vdW-DF2, 0.49 eV (21%) in RPBE. Of 8 differences over 0.3 eV between those cases, r²SCAN+rVV10 had the right sign in 8, and was off by 0.63 eV (39%) on average. Most of the references rest on desorption peaks with an assumed prefactor, and are uncertain by about 15%. The largest misses, on diamond, are each for one mechanism. RPBE has no dispersion term, so can put a state that dispersion binds, as it does a large adsorbed molecule, far too high. The methods' agreement is therefore also counted without it."], "members": [{"member": "at the two atoms of one dimer (Ge–F and Ge–H)", "r²SCAN+rVV10": 1.69, "HSE06-D3(BJ)": 1.73, "rev-vdW-DF2": 1.47, "RPBE": 1.53}, {"member": "at the two atoms of one dimer (Ge–F and Sn–H)", "r²SCAN+rVV10": 1.62, "HSE06-D3(BJ)": 1.7, "rev-vdW-DF2": 1.4, "RPBE": 1.49}], "agreement": {"margin": 0.03, "all methods but RPBE": {"on_each_member's_sign": {"agree": 2, "disagree": 0}, "on_each_pair's_order": {"agree": 0, "disagree": 0, "too_close_to_tell": 1}}, "all methods": {"on_each_member's_sign": {"agree": 2, "disagree": 0}, "on_each_pair's_order": {"agree": 0, "disagree": 0, "too_close_to_tell": 1}}, "HSE06-D3(BJ) against r²SCAN+rVV10": {"on_each_member's_sign": {"agree": 2, "disagree": 0}, "on_each_pair's_order": {"agree": 0, "disagree": 0, "too_close_to_tell": 1}, "mean_difference": 0.06, "mean_absolute_difference_as_percent_of_the_mean_size": 3.6, "mean_absolute_difference_in_changes_between_members_as_percent_of_their_mean_size": 57.1}, "rev-vdW-DF2 against r²SCAN+rVV10": {"on_each_member's_sign": {"agree": 2, "disagree": 0}, "on_each_pair's_order": {"agree": 1, "disagree": 0}, "mean_difference": -0.22, "mean_absolute_difference_as_percent_of_the_mean_size": 13.3, "mean_absolute_difference_in_changes_between_members_as_percent_of_their_mean_size": 0.0}, "RPBE against r²SCAN+rVV10": {"on_each_member's_sign": {"agree": 2, "disagree": 0}, "on_each_pair's_order": {"agree": 1, "disagree": 0}, "mean_difference": -0.145, "mean_absolute_difference_as_percent_of_the_mean_size": 8.8, "mean_absolute_difference_in_changes_between_members_as_percent_of_their_mean_size": 42.9}}}, {"quantity": "the reaction energy, in eV", "methods_and_checks": ["Plane-wave PAW DFT on slabs in the DFT code, with no zero-point terms. A learned potential proposed the structures, r²SCAN+rVV10 converged them, and any other method is a single point on those. This sort of step missed our check against measurements. Against 6 measured barriers to the desorption of H₂ from Si, Ge and diamond, and of HCl and HBr from Ge, with zero-point terms added and the lowest of our mechanisms for each, r²SCAN+rVV10 was off by 0.33 eV on average (15% of their mean size), and too high in 4. On the same structures the error was 0.34 eV (15%) in HSE06-D3(BJ), 0.43 eV (19%) in rev-vdW-DF2, 0.49 eV (21%) in RPBE. Of 8 differences over 0.3 eV between those cases, r²SCAN+rVV10 had the right sign in 8, and was off by 0.63 eV (39%) on average. Most of the references rest on desorption peaks with an assumed prefactor, and are uncertain by about 15%. The largest misses, on diamond, are each for one mechanism. RPBE has no dispersion term, so can put a state that dispersion binds, as it does a large adsorbed molecule, far too high. The methods' agreement is therefore also counted without it."], "members": [{"member": "at the two atoms of one dimer (Ge–F and Ge–H)", "r²SCAN+rVV10": 1.63, "HSE06-D3(BJ)": 1.43, "rev-vdW-DF2": 1.24, "RPBE": 1.02}, {"member": "at the two atoms of one dimer (Ge–F and Sn–H)", "r²SCAN+rVV10": 1.23, "HSE06-D3(BJ)": 1.04, "rev-vdW-DF2": 0.88, "RPBE": 0.66}], "agreement": {"margin": 0.03, "all methods but RPBE": {"on_each_member's_sign": {"agree": 2, "disagree": 0}, "on_each_pair's_order": {"agree": 1, "disagree": 0}}, "all methods": {"on_each_member's_sign": {"agree": 2, "disagree": 0}, "on_each_pair's_order": {"agree": 1, "disagree": 0}}, "HSE06-D3(BJ) against r²SCAN+rVV10": {"on_each_member's_sign": {"agree": 2, "disagree": 0}, "on_each_pair's_order": {"agree": 1, "disagree": 0}, "mean_difference": -0.195, "mean_absolute_difference_as_percent_of_the_mean_size": 13.6, "mean_absolute_difference_in_changes_between_members_as_percent_of_their_mean_size": 2.5}, "rev-vdW-DF2 against r²SCAN+rVV10": {"on_each_member's_sign": {"agree": 2, "disagree": 0}, "on_each_pair's_order": {"agree": 1, "disagree": 0}, "mean_difference": -0.37, "mean_absolute_difference_as_percent_of_the_mean_size": 25.9, "mean_absolute_difference_in_changes_between_members_as_percent_of_their_mean_size": 10.0}, "RPBE against r²SCAN+rVV10": {"on_each_member's_sign": {"agree": 2, "disagree": 0}, "on_each_pair's_order": {"agree": 1, "disagree": 0}, "mean_difference": -0.59, "mean_absolute_difference_as_percent_of_the_mean_size": 41.3, "mean_absolute_difference_in_changes_between_members_as_percent_of_their_mean_size": 10.0}}}]}